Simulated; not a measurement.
{"formula": "Mg2Ti7O15", "space_group": "P2_1/m", "property": "band gap", "method": {"name": "HSE06, without phonons or spin–orbit coupling", "program": "dft", "known_error": "In our tests on seven magnetic oxides of Ti or V, HSE06's gap was 0.9 to 2.2 eV wider than the measured one."}, "notes": ["Those differ slightly, which adds to the error of any difference between the runs, and can by itself fail a check.", "The least direct gap is taken within one spin.", "HSE06 can hold up moments and open a false gap in a compound that is really a metal, as many with one d electron or a mixed valence are.", "Coordinates of k are in the reciprocal axes of the conventional cell.", "The remaining notes are on the crystal's structure and ground state.", "r²SCAN+U can choose the wrong magnetic order, or give one to a crystal that really has none.", "A U can give moments to a compound with one d electron that really has none, as it does the metal SrVO₃, and VO₂, whose ions really pair."], "caution": "The crystal's structure or ground state is in some doubt; see the notes after the results.", "values": {"band_gap_eV": 0.13, "gap_type": "indirect", "valence_top_at": "zone-boundary point k = (0, 0, 0.5)", "conduction_bottom_at": "zone-boundary point k = (0.5, 0, 0)", "least_direct_gap_eV": 0.19, "least_direct_gap_at": "zone-boundary point k = (0, 0, 0.5)", "sizes_of_the_largest_moments_within_atomic_spheres_μB": {"Ti": 0.65}}, "structure": {"cell": {"a": 5.231, "b": 10.017, "c": 10.608, "beta": 96.33}, "sites": [["Mg", "2e", 0.0085, 0.25, 0.3975], ["Mg", "2e", 0.6756, 0.25, 0.0656], ["Ti", "2e", 0.3426, 0.25, 0.7319], ["Ti", "4f", 0.1086, 0.5626, 0.3802], ["Ti", "4f", 0.2248, 0.0635, 0.9572], ["Ti", "4f", 0.4419, 0.5681, 0.7116], ["O", "2e", 0.0396, 0.25, 0.5949], ["O", "2e", 0.3662, 0.25, 0.9246], ["O", "2e", 0.7015, 0.25, 0.2592], ["O", "4f", 0.0755, 0.6129, 0.9836], ["O", "4f", 0.1506, 0.0672, 0.7716], ["O", "4f", 0.1881, 0.5642, 0.5625], ["O", "4f", 0.2557, 0.112, 0.3482], ["O", "4f", 0.4104, 0.6163, 0.318], ["O", "4f", 0.478, 0.0643, 0.1027]], "relaxed_in": "r²SCAN+U (U = 1.4 eV on Ti)", "starting_structure": "a calculated one from the Materials Project"}, "ground_state": {"method": "r²SCAN+U", "program": "dft", "energy_above_hull_meV_per_atom": 0, "band_gap_eV": 0.0, "magnetic_order": "ferromagnetic", "kind_of_order_is_decided_in_this_method": false}, "notes_on_the_results": {"notes": ["Both edges belong to the majority spin.", "The remaining notes are on the crystal's structure and ground state.", "The magnetic order is undecided, since the lowest states are too close to rank with confidence.", "The crystal comes out as a metal with its U, which suits insulators: a U favours moments, and an order of charges or orbitals that would open a gap can be missed."]}, "run_times": {"this_property": ["HSE06 single point with band energies, 2 runs (48 atoms, 24 k-points, spin-polarised): 2.2 min (bands at 5 k-points) and 2.8 min (bands at 7 k-points) on 32 vCPUs (AMD EPYC).", "PBEsol+U single point, 2 runs (48 atoms, 4 k-points, spin-polarised): 20 to 25 s each on 4 vCPUs (AMD EPYC).", "PBEsol+U search for the lowest filling of the orbitals (48 atoms, 4 k-points, spin-polarised, light settings): 14 min on 4 vCPUs (AMD EPYC).", "HSE06 single point with band energies (48 atoms, 24 k-points, bands at 7 k-points, spin-polarised): 56 min on 32 vCPUs (AMD EPYC).", "Together these used 33 vCPU-hours."]}}